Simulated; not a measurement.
{"material": "amorphous Ge₀.₆Hf₀.₄O₁.₂₂N₀.₅₂ on 4H-SiC", "family": "amorphous insulators on GaN and silicon carbide", "design": {"channel": "4H-SiC", "host": "Ge", "guest": "Hf", "share": 0.4, "nitrogen": 0.3}, "what": "one periodic stack of amorphous Ge₀.₆Hf₀.₄O₁.₂₂N₀.₅₂ and 4H-SiC(0001), with two interfaces", "formula": "Hf16C120Ge24H24N24O56Si120", "method": "Quenched from the melt with the learned potential PET-MAD, and partly relaxed in r²SCAN with the channel's inner planes held. The barriers use this stack's line-up, HSE06 edges for the channel, and dielectric-dependent PBE0 edges for the vibrating glass. The channel is two mirrored halves, whose backs are capped with hydrogen and face each other across a gap.", "check_against_measurements": {"summary": "Barriers for holes were compared with 18 photoemission values from three groups, mostly of simple oxides on GaN. A change of insulator within one group's values was 0.63 eV off, against 1.03 eV for predicting no change, but among the metal oxides alone it was hardly better than predicting no change. Barriers for electrons failed the same check (1.6 eV off, no better than no change), and oxynitrides, the interface's own dipole and the other properties are unchecked.", "properties": {"barrier for holes": {"bar": "missed, with an error in a change of 0.63 eV, where 0.5 was allowed and predicting no change gives 1.03", "least_change_taken_as_resolved": "0.65 eV"}}, "failed": {"barrier for electrons": "an error in a change of 1.63 eV, against a bar of 0.50 and 1.60 for predicting no change"}}, "known_limit": "Against 12 measured cases on GaN and SiC, ten of this method's conduction edges were within about 0.8 eV, as often high as low. MgO's was about 3 eV too low, and that of an oxide of Al and Ti 1.5 eV too high. So a change in the barrier for electrons between insulators was no better than predicting none.", "caveats": ["By our own rule, a cell is partly crystallised if its cations' strongest Bragg peak is over half a perfect crystal's. Glassy ones have 0.15 to 0.4 of it, and some lie between.", "The hybrid's gaps of these glasses can miss those of real films by about 2 eV either way. Silica's is 9.9 eV against a measured 8.9 (Afanas'ev and Stesmans, 2000), and MgO's barriers on GaN are 2.3 eV for holes and 0.1 for electrons, against a measured 1.2 and 2.8 (Supardan and colleagues, 2019)."], "quench_ps": 13.8, "partly_crystallised": false, "strongest_bragg_peak_of_the_cations": 0.194, "barriers_ev": {"electrons": 0.451, "holes": 1.152}, "r2scan_gap_at_one_k_point_ev": 2.07, "largest_force_left_ev_angstrom": 0.074, "structure_from_learned_potential": {"lattice_angstrom": [[9.228, 5.328, 0.0], [-9.228, 5.328, 0.0], [0.0, 0.0, 45.471]], "sites_fractional": [["Si", 0.0011, 0.5041, 0.6012], ["Si", 0.1651, 0.8368, 0.6019], ["Si", 0.0055, 0.0038, 0.601], ["Si", 0.1715, 0.3354, 0.6024], ["Si", 0.3309, 0.6713, 0.6042], ["Si", 0.3353, 0.1706, 0.6023], ["Si", 0.4992, 0.5058, 0.6028], ["Si", 0.671, 0.8414, 0.6035], ["Si", 0.4998, 0.0037, 0.6037], ["Si", 0.6679, 0.3358, 0.6028], ["Si", 0.8306, 0.6687, 0.6046], ["Si", 0.8394, 0.1679, 0.6037], ["C", 0.1669, 0.6707, 0.5885], ["C", 0.3341, 0.0031, 0.5889], ["C", 0.1711, 0.1703, 0.5878], ["C", 0.3341, 0.5059, 0.5889], ["C", 0.5008, 0.8368, 0.5903], ["C", 0.5024, 0.338, 0.5892], ["C", 0.6672, 0.6719, 0.59], ["C", 0.8368, 0.0038, 0.5886], ["C", 0.6702, 0.1689, 0.5903], ["C", 0.8325, 0.503, 0.5894], ["C", 0.9975, 0.8325, 0.5887], ["C", 0.0023, 0.3354, 0.5894], ["Si", 0.1669, 0.6673, 0.5472], ["Si", 0.3334, 0.0005, 0.5473], ["Si", 0.1677, 0.1674, 0.5469], ["Si", 0.3335, 0.5014, 0.5475], ["Si", 0.4999, 0.8337, 0.548], ["Si", 0.5004, 0.3342, 0.5474], ["Si", 0.6669, 0.6678, 0.5479], ["Si", 0.8336, 0.0007, 0.5472], ["Si", 0.6674, 0.1669, 0.5479], ["Si", 0.8328, 0.5007, 0.5475], ["Si", 0.999, 0.8325, 0.5473], ["Si", 0.0002, 0.3331, 0.5475], ["C", 0.1667, 0.5, 0.5336], ["C", 0.3333, 0.8333, 0.5336], ["C", 0.1667, 1.0, 0.5336], ["C", 0.3333, 0.3333, 0.5336], ["C", 0.5, 0.6667, 0.5336], ["C", 0.5, 0.1667, 0.5336], ["C", 0.6667, 0.5, 0.5336], ["C", 0.8333, 0.8333, 0.5336], ["C", 0.6667, 1.0, 0.5336], ["C", 0.8333, 0.3333, 0.5336], ["C", 0.0, 0.6667, 0.5336], ["C", 0.0, 0.1667, 0.5336], ["Si", 0.1667, 0.5, 0.4919], ["Si", 0.3333, 0.8333, 0.4919], ["Si", 0.1667, 1.0, 0.4919], ["Si", 0.3333, 0.3333, 0.4919], ["Si", 0.5, 0.6667, 0.4919], ["Si", 0.5, 0.1667, 0.4919], ["Si", 0.6667, 0.5, 0.4919], ["Si", 0.8333, 0.8333, 0.4919], ["Si", 0.6667, 1.0, 0.4919], ["Si", 0.8333, 0.3333, 0.4919], ["Si", 0.0, 0.6667, 0.4919], ["Si", 0.0, 0.1667, 0.4919], ["C", 0.1667, 0.6667, 0.4781], ["C", 0.3333, 0.0, 0.4781], ["C", 0.1667, 0.1667, 0.4781], ["C", 0.3333, 0.5, 0.4781], ["C", 0.5, 0.8333, 0.4781], ["C", 0.5, 0.3333, 0.4781], ["C", 0.6667, 0.6667, 0.4781], ["C", 0.8333, 0.0, 0.4781], ["C", 0.6667, 0.1667, 0.4781], ["C", 0.8333, 0.5, 0.4781], ["C", 0.0, 0.8333, 0.4781], ["C", 0.0, 0.3333, 0.4781], ["Si", 0.1667, 0.6667, 0.4365], ["Si", 0.3333, 0.0, 0.4365], ["Si", 0.1667, 0.1667, 0.4365], ["Si", 0.3333, 0.5, 0.4365], ["Si", 0.5, 0.8333, 0.4365], ["Si", 0.5, 0.3333, 0.4365], ["Si", 0.6667, 0.6667, 0.4365], ["Si", 0.8333, 0.0, 0.4365], ["Si", 0.6667, 0.1667, 0.4365], ["Si", 0.8333, 0.5, 0.4365], ["Si", 0.0, 0.8333, 0.4365], ["Si", 0.0, 0.3333, 0.4365], ["C", 1.0, 0.5, 0.4228], ["C", 0.1667, 0.8333, 0.4228], ["C", 0.0, 0.0, 0.4228], ["C", 0.1667, 0.3333, 0.4228], ["C", 0.3333, 0.6667, 0.4228], ["C", 0.3333, 0.1667, 0.4228], ["C", 0.5, 0.5, 0.4228], ["C", 0.6667, 0.8333, 0.4228], ["C", 0.5, 1.0, 0.4228], ["C", 0.6667, 0.3333, 0.4228], ["C", 0.8333, 0.6667, 0.4228], ["C", 0.8333, 0.1667, 0.4228], ["Si", 1.0, 0.5, 0.3812], ["Si", 0.1667, 0.8333, 0.3812], ["Si", 0.0, 0.0, 0.3812], ["Si", 0.1667, 0.3333, 0.3812], ["Si", 0.3333, 0.6667, 0.3812], ["Si", 0.3333, 0.1667, 0.3812], ["Si", 0.5, 0.5, 0.3812], ["Si", 0.6667, 0.8333, 0.3812], ["Si", 0.5, 1.0, 0.3812], ["Si", 0.6667, 0.3333, 0.3812], ["Si", 0.8333, 0.6667, 0.3812], ["Si", 0.8333, 0.1667, 0.3812], ["C", 0.1667, 0.6667, 0.3673], ["C", 0.3333, 0.0, 0.3673], ["C", 0.1667, 0.1667, 0.3673], ["C", 0.3333, 0.5, 0.3673], ["C", 0.5, 0.8333, 0.3673], ["C", 0.5, 0.3333, 0.3673], ["C", 0.6667, 0.6667, 0.3673], ["C", 0.8333, 0.0, 0.3673], ["C", 0.6667, 0.1667, 0.3673], ["C", 0.8333, 0.5, 0.3673], ["C", 0.0, 0.8333, 0.3673], ["C", 0.0, 0.3333, 0.3673], ["H", 0.1667, 0.6667, 0.3438], ["H", 0.3333, 0.0, 0.3438], ["H", 0.1667, 0.1667, 0.3438], ["H", 0.3333, 0.5, 0.3438], ["H", 0.5, 0.8333, 0.3438], ["H", 0.5, 0.3333, 0.3438], ["H", 0.6667, 0.6667, 0.3438], ["H", 0.8333, 0.0, 0.3438], ["H", 0.6667, 0.1667, 0.3438], ["H", 0.8333, 0.5, 0.3438], ["H", 0.0, 0.8333, 0.3438], ["H", 0.0, 0.3333, 0.3438], ["Si", 0.9991, 0.5008, 0.0077], ["Si", 0.1687, 0.8403, 0.9978], ["Si", 0.999, 0.0041, 0.997], ["Si", 0.1717, 0.3338, 0.9996], ["Si", 0.3276, 0.6645, 0.9977], ["Si", 0.3341, 0.1698, 0.0012], ["Si", 0.5019, 0.5019, 0.996], ["Si", 0.6661, 0.8354, 0.0001], ["Si", 0.5009, 0.0071, 0.999], ["Si", 0.6632, 0.3289, 0.0012], ["Si", 0.8304, 0.6645, 0.9982], ["Si", 0.8329, 0.1684, 0.0013], ["C", 0.1658, 0.6705, 0.0129], ["C", 0.3332, 0.0014, 0.0141], ["C", 0.1647, 0.1665, 0.014], ["C", 0.3365, 0.5036, 0.0122], ["C", 0.4953, 0.8335, 0.0117], ["C", 0.5014, 0.3378, 0.0138], ["C", 0.6661, 0.667, 0.0125], ["C", 0.8336, 0.0016, 0.014], ["C", 0.667, 0.1673, 0.015], ["C", 0.8312, 0.4989, 0.0139], ["C", 0.9984, 0.8342, 0.0115], ["C", 0.0034, 0.3356, 0.0137], ["Si", 0.1676, 0.6685, 0.0557], ["Si", 0.3332, 0.0002, 0.0552], ["Si", 0.166, 0.1661, 0.0552], ["Si", 0.3353, 0.501, 0.0544], ["Si", 0.4989, 0.8331, 0.0544], ["Si", 0.4999, 0.3345, 0.0552], ["Si", 0.6663, 0.6666, 0.0545], ["Si", 0.8336, 0.9997, 0.0552], ["Si", 0.6658, 0.166, 0.0558], ["Si", 0.8324, 0.5, 0.0562], ["Si", 0.9997, 0.8344, 0.0541], ["Si", 0.0008, 0.333, 0.0562], ["C", 0.1667, 0.5, 0.0691], ["C", 0.3333, 0.8333, 0.0691], ["C", 0.1667, 1.0, 0.0691], ["C", 0.3333, 0.3333, 0.0691], ["C", 0.5, 0.6667, 0.0691], ["C", 0.5, 0.1667, 0.0691], ["C", 0.6667, 0.5, 0.0691], ["C", 0.8333, 0.8333, 0.0691], ["C", 0.6667, 1.0, 0.0691], ["C", 0.8333, 0.3333, 0.0691], ["C", 0.0, 0.6667, 0.0691], ["C", 0.0, 0.1667, 0.0691], ["Si", 0.1667, 0.5, 0.1107], ["Si", 0.3333, 0.8333, 0.1107], ["Si", 0.1667, 1.0, 0.1107], ["Si", 0.3333, 0.3333, 0.1107], ["Si", 0.5, 0.6667, 0.1107], ["Si", 0.5, 0.1667, 0.1107], ["Si", 0.6667, 0.5, 0.1107], ["Si", 0.8333, 0.8333, 0.1107], ["Si", 0.6667, 1.0, 0.1107], ["Si", 0.8333, 0.3333, 0.1107], ["Si", 0.0, 0.6667, 0.1107], ["Si", 0.0, 0.1667, 0.1107], ["C", 0.1667, 0.6667, 0.1246], ["C", 0.3333, 0.0, 0.1246], ["C", 0.1667, 0.1667, 0.1246], ["C", 0.3333, 0.5, 0.1246], ["C", 0.5, 0.8333, 0.1246], ["C", 0.5, 0.3333, 0.1246], ["C", 0.6667, 0.6667, 0.1246], ["C", 0.8333, 0.0, 0.1246], ["C", 0.6667, 0.1667, 0.1246], ["C", 0.8333, 0.5, 0.1246], ["C", 0.0, 0.8333, 0.1246], ["C", 0.0, 0.3333, 0.1246], ["Si", 0.1667, 0.6667, 0.1661], ["Si", 0.3333, 0.0, 0.1661], ["Si", 0.1667, 0.1667, 0.1661], ["Si", 0.3333, 0.5, 0.1661], ["Si", 0.5, 0.8333, 0.1661], ["Si", 0.5, 0.3333, 0.1661], ["Si", 0.6667, 0.6667, 0.1661], ["Si", 0.8333, 0.0, 0.1661], ["Si", 0.6667, 0.1667, 0.1661], ["Si", 0.8333, 0.5, 0.1661], ["Si", 0.0, 0.8333, 0.1661], ["Si", 0.0, 0.3333, 0.1661], ["C", 1.0, 0.5, 0.1798], ["C", 0.1667, 0.8333, 0.1798], ["C", 0.0, 0.0, 0.1798], ["C", 0.1667, 0.3333, 0.1798], ["C", 0.3333, 0.6667, 0.1798], ["C", 0.3333, 0.1667, 0.1798], ["C", 0.5, 0.5, 0.1798], ["C", 0.6667, 0.8333, 0.1798], ["C", 0.5, 1.0, 0.1798], ["C", 0.6667, 0.3333, 0.1798], ["C", 0.8333, 0.6667, 0.1798], ["C", 0.8333, 0.1667, 0.1798], ["Si", 1.0, 0.5, 0.2215], ["Si", 0.1667, 0.8333, 0.2215], ["Si", 0.0, 0.0, 0.2215], ["Si", 0.1667, 0.3333, 0.2215], ["Si", 0.3333, 0.6667, 0.2215], ["Si", 0.3333, 0.1667, 0.2215], ["Si", 0.5, 0.5, 0.2215], ["Si", 0.6667, 0.8333, 0.2215], ["Si", 0.5, 1.0, 0.2215], ["Si", 0.6667, 0.3333, 0.2215], ["Si", 0.8333, 0.6667, 0.2215], ["Si", 0.8333, 0.1667, 0.2215], ["C", 0.1667, 0.6667, 0.2354], ["C", 0.3333, 0.0, 0.2354], ["C", 0.1667, 0.1667, 0.2354], ["C", 0.3333, 0.5, 0.2354], ["C", 0.5, 0.8333, 0.2354], ["C", 0.5, 0.3333, 0.2354], ["C", 0.6667, 0.6667, 0.2354], ["C", 0.8333, 0.0, 0.2354], ["C", 0.6667, 0.1667, 0.2354], ["C", 0.8333, 0.5, 0.2354], ["C", 0.0, 0.8333, 0.2354], ["C", 0.0, 0.3333, 0.2354], ["H", 0.1667, 0.6667, 0.2589], ["H", 0.3333, 0.0, 0.2589], ["H", 0.1667, 0.1667, 0.2589], ["H", 0.3333, 0.5, 0.2589], ["H", 0.5, 0.8333, 0.2589], ["H", 0.5, 0.3333, 0.2589], ["H", 0.6667, 0.6667, 0.2589], ["H", 0.8333, 0.0, 0.2589], ["H", 0.6667, 0.1667, 0.2589], ["H", 0.8333, 0.5, 0.2589], ["H", 0.0, 0.8333, 0.2589], ["H", 0.0, 0.3333, 0.2589], ["N", 0.8165, 0.651, 0.6431], ["O", 0.5888, 0.701, 0.6952], ["O", 0.6536, 0.091, 0.8096], ["O", 0.087, 0.7085, 0.7539], ["O", 0.1815, 0.1321, 0.6935], ["O", 0.4474, 0.1795, 0.7949], ["O", 0.4023, 0.085, 0.9157], ["O", 0.8387, 0.1756, 0.9659], ["O", 0.6896, 0.1206, 0.9182], ["Hf", 0.7428, 0.452, 0.8718], ["Ge", 0.9573, 0.7249, 0.899], ["O", 0.0197, 0.0069, 0.6361], ["Hf", 0.4256, 0.2337, 0.8848], ["O", 0.1457, 0.2833, 0.8539], ["N", 0.5905, 0.8456, 0.7522], ["Ge", 0.6566, 0.7236, 0.8893], ["O", 0.3348, 0.17, 0.966], ["Ge", 0.1541, 0.4297, 0.833], ["Hf", 0.2541, 0.7813, 0.6711], ["O", 0.5149, 0.0322, 0.9638], ["N", 0.6859, 0.0259, 0.6934], ["O", 0.3234, 0.5329, 0.8147], ["Ge", 0.1399, 0.2454, 0.7124], ["Hf", 0.4332, 0.0404, 0.8224], ["Ge", 0.7521, 0.5272, 0.7879], ["O", 0.7689, 0.3972, 0.8102], ["N", 0.2615, 0.4231, 0.6925], ["N", 0.0203, 0.3676, 0.8014], ["O", 0.0659, 0.9094, 0.9035], ["Ge", 0.576, 0.1789, 0.9366], ["O", 0.4627, 0.8743, 0.8586], ["Ge", 0.2945, 0.5797, 0.7148], ["N", 0.4554, 0.6052, 0.8864], ["O", 0.9724, 0.218, 0.6952], ["Ge", 0.8155, 0.2688, 0.7969], ["O", 0.5707, 0.1738, 0.8611], ["O", 0.1821, 0.3372, 0.9644], ["N", 0.8767, 0.9022, 0.6849], ["Ge", 0.6963, 0.9944, 0.7775], ["N", 0.7519, 0.6332, 0.9059], ["O", 0.2785, 0.249, 0.9108], ["N", 0.1799, 0.3373, 0.6397], ["Ge", 0.7453, 0.7126, 0.6772], ["O", 0.7691, 0.4949, 0.7501], ["O", 0.3978, 0.7694, 0.7041], ["Hf", 0.4133, 0.7186, 0.7817], ["N", 0.3734, 0.8792, 0.7886], ["O", 0.9814, 0.411, 0.7386], ["N", 0.5035, 0.4999, 0.9574], ["Ge", 0.3454, 0.374, 0.6603], ["O", 0.4911, 0.5086, 0.6389], ["Ge", 0.0467, 0.4934, 0.8907], ["O", 0.3006, 0.1114, 0.8504], ["O", 0.2905, 0.6449, 0.9615], ["Hf", 0.0858, 0.9478, 0.6718], ["O", 0.5869, 0.5099, 0.7972], ["Hf", 0.8127, 0.0111, 0.9415], ["Hf", 0.5276, 0.5815, 0.8316], ["Ge", 0.1011, 0.3871, 0.7638], ["O", 0.1383, 0.4318, 0.9128], ["N", 0.7773, 0.1756, 0.7608], ["O", 0.7112, 0.9009, 0.9031], ["O", 0.3328, 0.7828, 0.9093], ["Hf", 0.3056, 0.4301, 0.9302], ["O", 0.2181, 0.2254, 0.8038], ["Ge", 0.8008, 0.0051, 0.6654], ["O", 0.83, 0.981, 0.7972], ["O", 0.993, 0.5021, 0.6374], ["N", 0.0315, 0.6179, 0.9171], ["N", 0.7104, 0.7523, 0.851], ["Ge", 0.9879, 0.7877, 0.8313], ["O", 0.3456, 0.1828, 0.6389], ["Ge", 0.5917, 0.8542, 0.7128], ["O", 0.6878, 0.8599, 0.6396], ["Hf", 0.4837, 0.1558, 0.669], ["O", 0.0553, 0.756, 0.6905], ["O", 0.8152, 0.6293, 0.9631], ["O", 0.5659, 0.7622, 0.8091], ["O", 0.2149, 0.0059, 0.7568], ["O", 0.4672, 0.337, 0.6823], ["Ge", 0.5935, 0.4064, 0.7162], ["O", 0.3137, 0.6838, 0.6398], ["Ge", 0.356, 0.7014, 0.8773], ["O", 0.4608, 0.369, 0.7415], ["Ge", 0.1548, 0.1362, 0.8367], ["N", 0.27, 0.5558, 0.7532], ["O", 0.5476, 0.4195, 0.8574], ["Ge", 0.8155, 0.933, 0.835], ["N", 0.1329, 0.2435, 0.7508], ["Hf", 0.9607, 0.5868, 0.7215], ["O", 0.6686, 0.3329, 0.6402], ["O", 0.1639, 0.866, 0.8146], ["Ge", 0.2025, 0.857, 0.7756], ["Ge", 0.2054, 0.7243, 0.938], ["O", 0.3166, 0.9832, 0.6852], ["O", 0.6044, 0.2423, 0.7089], ["Ge", 0.8065, 0.4905, 0.6619], ["Hf", 0.3138, 0.2104, 0.7685], ["O", 0.8093, 0.0738, 0.8541], ["O", 0.8579, 0.1646, 0.6408], ["N", 0.7485, 0.5591, 0.6966], ["N", 0.93, 0.6573, 0.8608], ["N", 0.9977, 0.0122, 0.9588], ["Hf", 0.1855, 0.0322, 0.9375], ["N", 0.876, 0.408, 0.6872], ["O", 0.8758, 0.3688, 0.8762], ["N", 0.9963, 0.9601, 0.8404], ["O", 0.1631, 0.8441, 0.638], ["N", 0.1809, 0.851, 0.96], ["Hf", 0.7945, 0.2307, 0.7165], ["Hf", 0.6444, 0.0434, 0.8771], ["O", 0.6636, 0.3276, 0.9651], ["O", 0.6731, 0.8487, 0.9643], ["O", 0.4943, 0.0165, 0.6395], ["O", 0.1471, 0.5848, 0.6945], ["Hf", 0.0567, 0.3954, 0.6672], ["Ge", 0.6635, 0.5067, 0.9396], ["N", 0.623, 0.3533, 0.9125], ["O", 0.8862, 0.7011, 0.7988], ["N", 0.1761, 0.5736, 0.8595]]}, "structure_after_r2scan": {"lattice_angstrom": [[9.228, 5.328, 0.0], [-9.228, 5.328, 0.0], [0.0, 0.0, 45.471]], "sites_fractional": [["Si", 0.9993, 0.4999, 0.6016], ["Si", 0.1638, 0.8327, 0.6019], ["Si", 0.0033, 0.9998, 0.6014], ["Si", 0.1695, 0.3315, 0.6021], ["Si", 0.3298, 0.6677, 0.604], ["Si", 0.3332, 0.1661, 0.6021], ["Si", 0.4975, 0.5017, 0.603], ["Si", 0.669, 0.8371, 0.6034], ["Si", 0.4992, 0.0002, 0.6031], ["Si", 0.6658, 0.3315, 0.6028], ["Si", 0.8292, 0.664, 0.6048], ["Si", 0.8371, 0.1636, 0.6038], ["C", 0.1651, 0.6667, 0.5887], ["C", 0.3326, 0.9994, 0.5888], ["C", 0.1687, 0.1661, 0.5878], ["C", 0.333, 0.5026, 0.5889], ["C", 0.4997, 0.8334, 0.5901], ["C", 0.5007, 0.3344, 0.5893], ["C", 0.6658, 0.6679, 0.5902], ["C", 0.8352, 0.0002, 0.5887], ["C", 0.6692, 0.166, 0.59], ["C", 0.8314, 0.4992, 0.5895], ["C", 0.9963, 0.8294, 0.5889], ["C", 0.0003, 0.3322, 0.5895], ["Si", 0.1665, 0.6666, 0.5473], ["Si", 0.333, 0.9998, 0.5473], ["Si", 0.1673, 0.1666, 0.5469], ["Si", 0.3334, 0.5009, 0.5475], ["Si", 0.4997, 0.833, 0.5479], ["Si", 0.5001, 0.3336, 0.5475], ["Si", 0.6666, 0.667, 0.5479], ["Si", 0.8335, 0.0002, 0.5473], ["Si", 0.6675, 0.1665, 0.5478], ["Si", 0.8328, 0.5002, 0.5476], ["Si", 0.9987, 0.8319, 0.5474], ["Si", 0.9998, 0.3326, 0.5475], ["C", 0.1667, 0.5, 0.5336], ["C", 0.3333, 0.8333, 0.5336], ["C", 0.1667, 1.0, 0.5336], ["C", 0.3333, 0.3333, 0.5336], ["C", 0.5, 0.6667, 0.5336], ["C", 0.5, 0.1667, 0.5336], ["C", 0.6667, 0.5, 0.5336], ["C", 0.8333, 0.8333, 0.5336], ["C", 0.6667, 1.0, 0.5336], ["C", 0.8333, 0.3333, 0.5336], ["C", 0.0, 0.6667, 0.5336], ["C", 0.0, 0.1667, 0.5336], ["Si", 0.1667, 0.5, 0.4919], ["Si", 0.3333, 0.8333, 0.4919], ["Si", 0.1667, 1.0, 0.4919], ["Si", 0.3333, 0.3333, 0.4919], ["Si", 0.5, 0.6667, 0.4919], ["Si", 0.5, 0.1667, 0.4919], ["Si", 0.6667, 0.5, 0.4919], ["Si", 0.8333, 0.8333, 0.4919], ["Si", 0.6667, 1.0, 0.4919], ["Si", 0.8333, 0.3333, 0.4919], ["Si", 0.0, 0.6667, 0.4919], ["Si", 0.0, 0.1667, 0.4919], ["C", 0.1667, 0.6667, 0.4781], ["C", 0.3333, 0.0, 0.4781], ["C", 0.1667, 0.1667, 0.4781], ["C", 0.3333, 0.5, 0.4781], ["C", 0.5, 0.8333, 0.4781], ["C", 0.5, 0.3333, 0.4781], ["C", 0.6667, 0.6667, 0.4781], ["C", 0.8333, 0.0, 0.4781], ["C", 0.6667, 0.1667, 0.4781], ["C", 0.8333, 0.5, 0.4781], ["C", 0.0, 0.8333, 0.4781], ["C", 0.0, 0.3333, 0.4781], ["Si", 0.1667, 0.6667, 0.4365], ["Si", 0.3333, 0.0, 0.4365], ["Si", 0.1667, 0.1667, 0.4365], ["Si", 0.3333, 0.5, 0.4365], ["Si", 0.5, 0.8333, 0.4365], ["Si", 0.5, 0.3333, 0.4365], ["Si", 0.6667, 0.6667, 0.4365], ["Si", 0.8333, 0.0, 0.4365], ["Si", 0.6667, 0.1667, 0.4365], ["Si", 0.8333, 0.5, 0.4365], ["Si", 0.0, 0.8333, 0.4365], ["Si", 0.0, 0.3333, 0.4365], ["C", 1.0, 0.5, 0.4228], ["C", 0.1667, 0.8333, 0.4228], ["C", 0.0, 0.0, 0.4228], ["C", 0.1667, 0.3333, 0.4228], ["C", 0.3333, 0.6667, 0.4228], ["C", 0.3333, 0.1667, 0.4228], ["C", 0.5, 0.5, 0.4228], ["C", 0.6667, 0.8333, 0.4228], ["C", 0.5, 1.0, 0.4228], ["C", 0.6667, 0.3333, 0.4228], ["C", 0.8333, 0.6667, 0.4228], ["C", 0.8333, 0.1667, 0.4228], ["Si", 1.0, 0.5, 0.3812], ["Si", 0.1667, 0.8333, 0.3812], ["Si", 0.0, 0.0, 0.3812], ["Si", 0.1667, 0.3333, 0.3812], ["Si", 0.3333, 0.6667, 0.3812], ["Si", 0.3333, 0.1667, 0.3812], ["Si", 0.5, 0.5, 0.3812], ["Si", 0.6667, 0.8333, 0.3812], ["Si", 0.5, 1.0, 0.3812], ["Si", 0.6667, 0.3333, 0.3812], ["Si", 0.8333, 0.6667, 0.3812], ["Si", 0.8333, 0.1667, 0.3812], ["C", 0.1667, 0.6667, 0.3673], ["C", 0.3333, 0.0, 0.3673], ["C", 0.1667, 0.1667, 0.3673], ["C", 0.3333, 0.5, 0.3673], ["C", 0.5, 0.8333, 0.3673], ["C", 0.5, 0.3333, 0.3673], ["C", 0.6667, 0.6667, 0.3673], ["C", 0.8333, 0.0, 0.3673], ["C", 0.6667, 0.1667, 0.3673], ["C", 0.8333, 0.5, 0.3673], ["C", 0.0, 0.8333, 0.3673], ["C", 0.0, 0.3333, 0.3673], ["H", 0.1667, 0.6667, 0.3438], ["H", 0.3333, 0.0, 0.3438], ["H", 0.1667, 0.1667, 0.3438], ["H", 0.3333, 0.5, 0.3438], ["H", 0.5, 0.8333, 0.3438], ["H", 0.5, 0.3333, 0.3438], ["H", 0.6667, 0.6667, 0.3438], ["H", 0.8333, 0.0, 0.3438], ["H", 0.6667, 0.1667, 0.3438], ["H", 0.8333, 0.5, 0.3438], ["H", 0.0, 0.8333, 0.3438], ["H", 0.0, 0.3333, 0.3438], ["Si", 0.9987, 0.4986, 0.0074], ["Si", 0.1689, 0.8375, 0.9979], ["Si", 0.999, 0.0016, 0.9971], ["Si", 0.1717, 0.3323, 0.9997], ["Si", 0.3275, 0.6622, 0.998], ["Si", 0.3334, 0.1669, 0.0012], ["Si", 0.5021, 0.4993, 0.9962], ["Si", 0.666, 0.8332, 0.0001], ["Si", 0.5013, 0.0051, 0.9992], ["Si", 0.6635, 0.3273, 0.0013], ["Si", 0.831, 0.6626, 0.9985], ["Si", 0.8324, 0.1657, 0.0011], ["C", 0.1657, 0.6681, 0.0131], ["C", 0.3335, 0.9996, 0.0142], ["C", 0.1648, 0.165, 0.0141], ["C", 0.3365, 0.5018, 0.0124], ["C", 0.4956, 0.8317, 0.0118], ["C", 0.5009, 0.335, 0.0138], ["C", 0.6664, 0.6654, 0.0126], ["C", 0.8333, 0.9994, 0.0141], ["C", 0.6674, 0.1659, 0.015], ["C", 0.8312, 0.4972, 0.0142], ["C", 0.999, 0.8323, 0.0115], ["C", 0.0028, 0.3333, 0.0136], ["Si", 0.1672, 0.6679, 0.0557], ["Si", 0.3331, 0.9998, 0.0551], ["Si", 0.166, 0.1658, 0.0551], ["Si", 0.3354, 0.5007, 0.0544], ["Si", 0.4989, 0.8327, 0.0544], ["Si", 0.4997, 0.3339, 0.0551], ["Si", 0.6664, 0.6664, 0.0545], ["Si", 0.8336, 0.9994, 0.0551], ["Si", 0.6659, 0.1657, 0.0557], ["Si", 0.8324, 0.4996, 0.0562], ["Si", 0.9997, 0.834, 0.0541], ["Si", 0.0006, 0.3327, 0.056], ["C", 0.1667, 0.5, 0.0691], ["C", 0.3333, 0.8333, 0.0691], ["C", 0.1667, 1.0, 0.0691], ["C", 0.3333, 0.3333, 0.0691], ["C", 0.5, 0.6667, 0.0691], ["C", 0.5, 0.1667, 0.0691], ["C", 0.6667, 0.5, 0.0691], ["C", 0.8333, 0.8333, 0.0691], ["C", 0.6667, 1.0, 0.0691], ["C", 0.8333, 0.3333, 0.0691], ["C", 0.0, 0.6667, 0.0691], ["C", 0.0, 0.1667, 0.0691], ["Si", 0.1667, 0.5, 0.1107], ["Si", 0.3333, 0.8333, 0.1107], ["Si", 0.1667, 1.0, 0.1107], ["Si", 0.3333, 0.3333, 0.1107], ["Si", 0.5, 0.6667, 0.1107], ["Si", 0.5, 0.1667, 0.1107], ["Si", 0.6667, 0.5, 0.1107], ["Si", 0.8333, 0.8333, 0.1107], ["Si", 0.6667, 1.0, 0.1107], ["Si", 0.8333, 0.3333, 0.1107], ["Si", 0.0, 0.6667, 0.1107], ["Si", 0.0, 0.1667, 0.1107], ["C", 0.1667, 0.6667, 0.1246], ["C", 0.3333, 0.0, 0.1246], ["C", 0.1667, 0.1667, 0.1246], ["C", 0.3333, 0.5, 0.1246], ["C", 0.5, 0.8333, 0.1246], ["C", 0.5, 0.3333, 0.1246], ["C", 0.6667, 0.6667, 0.1246], ["C", 0.8333, 0.0, 0.1246], ["C", 0.6667, 0.1667, 0.1246], ["C", 0.8333, 0.5, 0.1246], ["C", 0.0, 0.8333, 0.1246], ["C", 0.0, 0.3333, 0.1246], ["Si", 0.1667, 0.6667, 0.1661], ["Si", 0.3333, 0.0, 0.1661], ["Si", 0.1667, 0.1667, 0.1661], ["Si", 0.3333, 0.5, 0.1661], ["Si", 0.5, 0.8333, 0.1661], ["Si", 0.5, 0.3333, 0.1661], ["Si", 0.6667, 0.6667, 0.1661], ["Si", 0.8333, 0.0, 0.1661], ["Si", 0.6667, 0.1667, 0.1661], ["Si", 0.8333, 0.5, 0.1661], ["Si", 0.0, 0.8333, 0.1661], ["Si", 0.0, 0.3333, 0.1661], ["C", 1.0, 0.5, 0.1798], ["C", 0.1667, 0.8333, 0.1798], ["C", 0.0, 0.0, 0.1798], ["C", 0.1667, 0.3333, 0.1798], ["C", 0.3333, 0.6667, 0.1798], ["C", 0.3333, 0.1667, 0.1798], ["C", 0.5, 0.5, 0.1798], ["C", 0.6667, 0.8333, 0.1798], ["C", 0.5, 1.0, 0.1798], ["C", 0.6667, 0.3333, 0.1798], ["C", 0.8333, 0.6667, 0.1798], ["C", 0.8333, 0.1667, 0.1798], ["Si", 1.0, 0.5, 0.2215], ["Si", 0.1667, 0.8333, 0.2215], ["Si", 0.0, 0.0, 0.2215], ["Si", 0.1667, 0.3333, 0.2215], ["Si", 0.3333, 0.6667, 0.2215], ["Si", 0.3333, 0.1667, 0.2215], ["Si", 0.5, 0.5, 0.2215], ["Si", 0.6667, 0.8333, 0.2215], ["Si", 0.5, 1.0, 0.2215], ["Si", 0.6667, 0.3333, 0.2215], ["Si", 0.8333, 0.6667, 0.2215], ["Si", 0.8333, 0.1667, 0.2215], ["C", 0.1667, 0.6667, 0.2354], ["C", 0.3333, 0.0, 0.2354], ["C", 0.1667, 0.1667, 0.2354], ["C", 0.3333, 0.5, 0.2354], ["C", 0.5, 0.8333, 0.2354], ["C", 0.5, 0.3333, 0.2354], ["C", 0.6667, 0.6667, 0.2354], ["C", 0.8333, 0.0, 0.2354], ["C", 0.6667, 0.1667, 0.2354], ["C", 0.8333, 0.5, 0.2354], ["C", 0.0, 0.8333, 0.2354], ["C", 0.0, 0.3333, 0.2354], ["H", 0.1667, 0.6667, 0.2589], ["H", 0.3333, 0.0, 0.2589], ["H", 0.1667, 0.1667, 0.2589], ["H", 0.3333, 0.5, 0.2589], ["H", 0.5, 0.8333, 0.2589], ["H", 0.5, 0.3333, 0.2589], ["H", 0.6667, 0.6667, 0.2589], ["H", 0.8333, 0.0, 0.2589], ["H", 0.6667, 0.1667, 0.2589], ["H", 0.8333, 0.5, 0.2589], ["H", 0.0, 0.8333, 0.2589], ["H", 0.0, 0.3333, 0.2589], ["N", 0.8145, 0.6411, 0.6434], ["O", 0.5834, 0.6848, 0.695], ["O", 0.6523, 0.0743, 0.8101], ["O", 0.09, 0.6923, 0.7541], ["O", 0.1749, 0.1115, 0.6937], ["O", 0.4442, 0.1607, 0.7949], ["O", 0.4029, 0.076, 0.9155], ["O", 0.8379, 0.1686, 0.9658], ["O", 0.6895, 0.1097, 0.9179], ["Hf", 0.7427, 0.4367, 0.8716], ["Ge", 0.9566, 0.7138, 0.8995], ["O", 0.0145, 0.0004, 0.6367], ["Hf", 0.4244, 0.2228, 0.8846], ["O", 0.1451, 0.2687, 0.8539], ["N", 0.5883, 0.8286, 0.752], ["Ge", 0.6568, 0.7116, 0.8897], ["O", 0.3309, 0.1628, 0.966], ["Ge", 0.1533, 0.416, 0.833], ["Hf", 0.2464, 0.7645, 0.6714], ["O", 0.516, 0.029, 0.9639], ["N", 0.6803, 0.0109, 0.6934], ["O", 0.3237, 0.5176, 0.8149], ["Ge", 0.132, 0.2246, 0.7124], ["Hf", 0.4304, 0.0246, 0.8229], ["Ge", 0.7602, 0.5151, 0.7885], ["O", 0.7709, 0.3823, 0.8114], ["N", 0.2527, 0.4037, 0.6927], ["N", 0.0192, 0.3507, 0.8015], ["O", 0.0677, 0.8988, 0.9036], ["Ge", 0.5771, 0.1706, 0.9362], ["O", 0.4656, 0.8622, 0.8589], ["Ge", 0.2888, 0.5617, 0.715], ["N", 0.4553, 0.5941, 0.888], ["O", 0.9651, 0.1991, 0.6951], ["Ge", 0.8136, 0.2513, 0.7974], ["O", 0.572, 0.163, 0.861], ["O", 0.1842, 0.3348, 0.9645], ["N", 0.8709, 0.8878, 0.6849], ["Ge", 0.6935, 0.977, 0.7776], ["N", 0.7526, 0.6219, 0.9063], ["O", 0.2814, 0.2424, 0.9107], ["N", 0.1766, 0.33, 0.6394], ["Ge", 0.741, 0.6975, 0.6773], ["O", 0.7794, 0.4837, 0.7514], ["O", 0.3918, 0.7515, 0.7044], ["Hf", 0.4118, 0.7008, 0.7816], ["N", 0.3753, 0.8633, 0.7888], ["O", 0.9793, 0.3917, 0.7381], ["N", 0.5049, 0.4942, 0.9576], ["Ge", 0.3397, 0.3637, 0.6597], ["O", 0.4879, 0.5009, 0.6392], ["Ge", 0.0474, 0.4834, 0.891], ["O", 0.2997, 0.0981, 0.8505], ["O", 0.2902, 0.6407, 0.9619], ["Hf", 0.0779, 0.9302, 0.6713], ["O", 0.596, 0.5002, 0.7977], ["Hf", 0.8123, 0.0049, 0.9411], ["Hf", 0.5296, 0.5675, 0.8312], ["Ge", 0.0979, 0.3676, 0.7637], ["O", 0.1405, 0.423, 0.9128], ["N", 0.7742, 0.1594, 0.7611], ["O", 0.7105, 0.8901, 0.903], ["O", 0.332, 0.7729, 0.9092], ["Hf", 0.3086, 0.4237, 0.9303], ["O", 0.2216, 0.2136, 0.8037], ["Ge", 0.7982, 0.9939, 0.6654], ["O", 0.8295, 0.9656, 0.797], ["O", 0.9896, 0.4944, 0.6381], ["N", 0.0326, 0.6083, 0.9174], ["N", 0.7094, 0.7386, 0.8512], ["Ge", 0.9935, 0.7741, 0.832], ["O", 0.3404, 0.1737, 0.6388], ["Ge", 0.5869, 0.8385, 0.7126], ["O", 0.6836, 0.8526, 0.6394], ["Hf", 0.4775, 0.1419, 0.6683], ["O", 0.0487, 0.739, 0.6906], ["O", 0.8162, 0.6252, 0.9634], ["O", 0.5661, 0.7475, 0.8086], ["O", 0.2124, 0.9881, 0.7575], ["O", 0.4583, 0.3225, 0.6822], ["Ge", 0.5828, 0.3899, 0.7144], ["O", 0.3117, 0.676, 0.6398], ["Ge", 0.3564, 0.6895, 0.8776], ["O", 0.4625, 0.3553, 0.7423], ["Ge", 0.1544, 0.1225, 0.8365], ["N", 0.2665, 0.5372, 0.7534], ["O", 0.5484, 0.4095, 0.8577], ["Ge", 0.816, 0.9178, 0.8348], ["N", 0.1279, 0.2223, 0.7508], ["Hf", 0.9588, 0.5703, 0.7223], ["O", 0.6645, 0.3253, 0.6401], ["O", 0.1707, 0.853, 0.8155], ["Ge", 0.2043, 0.8404, 0.776], ["Ge", 0.2057, 0.7184, 0.9382], ["O", 0.3147, 0.9672, 0.6848], ["O", 0.5979, 0.2272, 0.7083], ["Ge", 0.8059, 0.4793, 0.6619], ["Hf", 0.312, 0.1929, 0.7684], ["O", 0.8125, 0.0603, 0.8539], ["O", 0.8559, 0.1583, 0.6411], ["N", 0.7426, 0.5435, 0.6969], ["N", 0.9302, 0.6436, 0.8615], ["N", 0.9977, 0.0074, 0.9589], ["Hf", 0.1826, 0.0258, 0.9376], ["N", 0.8697, 0.3915, 0.6873], ["O", 0.8765, 0.3548, 0.877], ["N", 0.9975, 0.9456, 0.8399], ["O", 0.1591, 0.8342, 0.6382], ["N", 0.1815, 0.8461, 0.96], ["Hf", 0.787, 0.2138, 0.7169], ["Hf", 0.6482, 0.0335, 0.8767], ["O", 0.6642, 0.3253, 0.965], ["O", 0.674, 0.8456, 0.9643], ["O", 0.4966, 0.0123, 0.6388], ["O", 0.1421, 0.5673, 0.6948], ["Hf", 0.0484, 0.3778, 0.6673], ["Ge", 0.6645, 0.4962, 0.9403], ["N", 0.6239, 0.3431, 0.9125], ["O", 0.8955, 0.6881, 0.7994], ["N", 0.1764, 0.5602, 0.8596]]}, "definitions": "The barrier for holes is the channel's valence edge less the insulator's, and that for electrons is the insulator's conduction edge less the channel's. By our own rule, the glass's valence edge passes over one filled level for every 20 anions, which in oxides usually puts it 0.2 to 0.7 eV under the highest, and with nitrogen can put it further. Its conduction edge passes over up to as many empty levels that are spread over fewer than ten atoms.", "run_times": ["r²SCAN and HSE06 on the channel's crystal (8 atoms): 8 s on 16 vCPUs (Intel Xeon).", "melt, quench and vibrations of the glass with PET-MAD, 6 runs (110 atoms): 1,644 to 1,852 s each on 4 vCPUs (AMD EPYC, Intel Xeon).", "r²SCAN relaxation of the glass in the DFT code, with no result: 1,956 s on 16 vCPUs (Intel Xeon).", "r²SCAN relaxation of the glass in the DFT code, 5 runs (110 atoms): 235 to 1,003 s each on 16 vCPUs (AMD EPYC, Intel Xeon).", "levels of the glass in the DFT code, once with HSE06 and twice with dielectric-dependent PBE0, 5 runs (110 atoms): 436 to 1,195 s each on 16 vCPUs (AMD EPYC, Intel Xeon).", "melt and quench of the insulator on the channel with PET-MAD, 10 runs (288 atoms): 1,057 to 2,010 s each on 16 vCPUs (AMD EPYC, Intel Xeon).", "r²SCAN relaxation of the stack in the DFT code, 10 runs (384 atoms): 260 to 846 s each on 16 vCPUs (AMD EPYC, Intel Xeon)."]}